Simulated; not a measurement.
{"formula": "Zr2AuZn", "space_group": "P4/mmm", "property": "relaxed structure and formation energy", "method": {"name": "r²SCAN", "program": "our DFT code", "known_error": "On alloys and other crystals with few anions or none in our tests, it missed measured formation enthalpies by 0.05 eV per atom and volumes by 1.5% on average. Its competing phases and elements may have used any of our builds. Put on one zero, their energies agreed within 0.13 meV per atom in nine of ten, but about one magnetic run in fifty ended in another state."}, "notes": ["A learned potential took the relaxation's first steps, and DFT finished it. No distortion of lower symmetry was looked for, except any that an order of spins or orbitals brings, so the crystal may be unstable against one.", "The values with spin–orbit coupling rest on a further run, with no atom moved. All the others leave it out. In our tests on six compounds, our DFT code and VASP differed by 0.01 eV per atom on average in the coupling's effect on the formation energy.", "The hull is built from a list of measured and predicted phases of these elements, in the same method. Most of those were relaxed by a learned potential and then loosely by DFT, which in a few left the potential's cell as it was.", "In our tests the cohesive energies of 22 transition metals missed by 0.4 eV per atom on average, and a compound carries its elements' errors in proportion.", "The states at the Fermi level are averaged over about 0.1 eV.", "The formation energy is relative to ω-Zr (lower in r²SCAN than its usual form), fcc Au and hcp Zn.", "Our list of phases has no other structure of this formula, so none was compared."], "caution": "Some of these results are doubtful; see the notes after them.", "structure": {"cell": {"a": 3.115, "c": 7.817}, "sites": [["Zr", "2g", 0, 0, 0.2586], ["Au", "1c", 0.5, 0.5, 0], ["Zn", "1d", 0.5, 0.5, 0.5]], "relaxed_in": "r²SCAN", "before_relaxation": {"source": "a calculated one from the Alexandria database", "space_group": "P4/mmm", "cell": {"a": 3.139, "c": 7.846}, "sites": [["Zr", "2g", 0, 0, 0.2577], ["Au", "1c", 0.5, 0.5, 0], ["Zn", "1d", 0.5, 0.5, 0.5]]}}, "values": {"formation_energy_eV_per_atom": -0.394, "energy_above_hull_meV_per_atom": 67, "cohesive_energy_eV_per_atom": 4.46, "band_gap_eV": 0.0, "states_at_fermi_level_per_eV_per_atom": 0.88, "unenhanced_sommerfeld_coefficient_mJ_per_K2_per_mol_of_atoms": 2.07, "density_g_per_cm3": 9.74, "volume_Å3_per_atom": 18.96, "magnetic_order": "none", "kind_of_order_is_decided_in_this_method": false, "list_of_orders": [{"order": "parallel spins", "energy_meV_per_magnetic_atom": -1.5}, {"order": "no moments", "energy_meV_per_magnetic_atom": 0}], "formation_energy_with_spin_orbit_eV_per_atom": -0.41, "band_gap_with_spin_orbit_eV": 0.0, "states_at_fermi_level_with_spin_orbit_per_eV_per_atom": 0.88, "dimensions_of_bonding": 3, "is_polar": false, "nearest_neighbours_Å": {"Zr–Zn": 2.9, "Zr–Au": 2.99}, "neighbours": {"Zr": "4 Zn at 2.90 Å, 4 Au at 2.99 Å and 4 Zr at 3.12 Å [cuboctahedron]", "Au": "8 Zr at 2.99 Å and 4 Au at 3.12 Å [cuboctahedron]", "Zn": "8 Zr at 2.90 Å and 4 Zn at 3.12 Å [cuboctahedron]"}, "shortest_distances_of_other_pairs_Å": {"Au–Zn": 3.91}, "lowest_mixture_of_other_formulas": [{"formula": "ZrAu", "space_group": "P4/nmm", "share_of_atoms": 0.5, "formation_energy_eV_per_atom": -0.599, "structure_is_by_analogy": true}, {"formula": "ZrZn", "space_group": "Pm-3m", "share_of_atoms": 0.5, "formation_energy_eV_per_atom": -0.322, "structure_is_from": "the Materials Project"}], "energy_above_that_mixture_meV_per_atom": 67}, "notes_on_the_results": {"notes": ["The magnetic order is undecided, since the lowest states are too close to rank with confidence. One of them has a net moment of 0.4 μB per formula unit, and the values are for another.", "This is the lowest state found from seven collinear starts. The list's distances and energies, per Zr, are from rougher runs with fewer k-points, on the structure relaxed from parallel spins. The differences below zero are too small for those runs to tell, and the lowest had no final run."]}, "run_times": {"relaxation_and_ground_state": ["The learned potential PET-MAD, first guess at the structure, which DFT may not use (4 atoms): 15 s on 4 vCPUs (AMD EPYC).", "Our DFT code, r²SCAN single point, 17 runs: from 6 s (4 atoms, 384 k-points, light settings) to 29 s (8 atoms, 243 k-points, spin-polarised, light settings) on 4 vCPUs (AMD EPYC), summing to 3.6 min.", "Our DFT code, r²SCAN relaxation (4 atoms, 486 k-points, 5 steps): 12 s on 4 vCPUs (AMD EPYC).", "Our DFT code, r²SCAN relaxation (4 atoms, 2,700 k-points, 5 steps): 10 s on 16 vCPUs (AMD EPYC).", "Our DFT code, r²SCAN single point with band energies (4 atoms, 588 k-points, bands at 270 k-points): 12 s on 4 vCPUs (AMD EPYC).", "Our DFT code, r²SCAN single point with density of states (4 atoms, 2,000 k-points): 15 s on 4 vCPUs (AMD EPYC).", "Our DFT code, r²SCAN+SOC single point with density of states (4 atoms, 2,000 k-points): 11 s on 16 vCPUs (AMD EPYC).", "Together these used 24 vCPU-minutes."]}}